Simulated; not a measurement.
{"formula": "Cu6NbVTe8", "space_group": "P-42m", "property": "point defect", "of": {"defect": "W on Nb's site"}, "method": {"name": "HSE06 supercell at one k-point, with the atoms held where r²SCAN+rVV10 left them after a search in PBEsol, and corrected for its size", "program": "VASP 6.6.1, with our DFT code for the band gap and the permittivities, and pydefect 0.10.1 for the correction"}, "notes": ["Charges from +1 to −1 were calculated, in a supercell of 64 atoms whose images lie 11.8 Å apart. There, at one mean-value k-point, away from Γ, VASP relaxed ten defect structures with PBEsol, and then, with r²SCAN+rVV10, the best at each charge that the defect held. A relaxation stops, often at its first step in the second functional, once it is predicted to gain under 4 meV more in the first or 8 meV in the second, and that gain is counted. One that runs out of steps may have up to 50 meV left. The size correction (after Kumagai and Oba) uses a static permittivity of 10.5 to 10.6 by axis.", "Only the nearest neighbours are listed, so longer bonds may be left out.", "Spin–orbit coupling is left out, though it is strong in the 5d shell of W, so any level or spin that involves that shell is less sure.", "The remaining notes are on the crystal's structure and ground state.", "r²SCAN+rVV10 puts Cu's and Ag's filled d levels too high, so such a compound's gap is typically 0.6 to 1.1 eV too narrow, and can close."], "caution": "Some of these results are doubtful; see the notes after them.", "values": {"host_band_gap_eV": 1.35, "stable_charges": [1, 0], "further_charges_may_be_stable": true, "transition_levels": [{"charges": "+1/0", "above_valence_band_eV": 0.58, "below_conduction_band_eV": 0.77}]}, "structure": {"cell": {"a": 5.877, "c": 11.739}, "sites": [["Cu", "2e", 0.5, 0, 0], ["Cu", "2f", 0.5, 0, 0.5], ["Cu", "2g", 0, 0, 0.2506], ["Nb", "1a", 0, 0, 0], ["V", "1c", 0, 0, 0.5], ["Te", "4n", 0.252, 0.252, 0.3745], ["Te", "4n", 0.2606, 0.2606, 0.8691]], "relaxed_in": "r²SCAN+rVV10", "starting_structure": "a guess, made by putting other elements into another crystal's structure, and relaxing or resizing it with learned potentials"}, "ground_state": {"method": "r²SCAN+rVV10", "program": "our DFT code", "energy_above_hull_meV_per_atom": 0, "magnetic_order": "none"}, "notes_on_the_results": {"notes": ["VASP then ran HSE06 on two of the defect's structures and on the perfect cell, with the atoms held. Those are the states that were stable in r²SCAN or might become so, with any other spin that lay lowest in PBEsol but that neither of the two could hold, and the hybrid hasn't tested any other charge. The valence-band top is the perfect cell's highest level, moved by r²SCAN's step from its k-point to the true top, and the gap of 1.4 eV is HSE06's by our DFT code. These values leave out spin–orbit coupling, which narrows the ground state's gap by 0.08 eV.", "As the Fermi level rises through the gap, the defect's charge goes from +1 to 0. (+1/0) lies 0.58 eV above the valence-band top and 0.77 eV below the conduction-band bottom. No negative state was found to be stable in the gap.", "Counting from the valence-band top, the study from r²SCAN+rVV10's energies, in the same gap, has (+1/0) shallow, about 0.19 eV from the conduction-band bottom by a hydrogen-like model.", "At a charge of +1, it has 4 Te at 2.60 Å and 6 Cu at 2.93 Å, where Nb had 4 Te at 2.66 Å and 6 Cu at 2.94 Å. At a charge of 0, with one unpaired electron and 48% of the atoms' spin on one V, it has 4 Te at 2.61 Å and 6 Cu at 2.93 Å, where Nb had 4 Te at 2.66 Å and 6 Cu at 2.94 Å.", "Where W has a partly filled d or f shell, its levels are less sure, since its structures and spins come from semilocal functionals, and a hybrid too can misplace such a shell. At a charge of −1 the extra electrons spread widely from each of the search's usual starting structures that settled in PBEsol, whose conduction band lies too low. So four distorted starting structures were relaxed again at a k-point where that band lies 0.21 eV higher. None gave a settled structure with those electrons localised in the gap. A DX centre isn't ruled out."], "on_the_method": {"known_error": "Twenty donors' levels were 0.13 eV from measured ones on average, but the eight deeper than 0.1 eV were 0.3 off and the worst 1.2."}}, "run_times": {"this_property": ["Our DFT code, r²SCAN single point, 2 runs (16 atoms): 22 s (32 k-points) and 39 s (100 k-points) on 4 vCPUs (AMD EPYC).", "Our DFT code, r²SCAN single point with band energies (16 atoms, 64 k-points, bands at 59 k-points): 23 s on 16 vCPUs (AMD EPYC).", "Our DFT code, r²SCAN single point with band energies, 2 runs (16 atoms): 32 s (64 k-points, bands at 13 k-points) and 33 s (75 k-points, bands at 4 k-points) on 4 vCPUs (AMD EPYC).", "Our DFT code, HSE06 single point with band energies (16 atoms, 75 k-points, bands at 5 k-points): 3.9 min on 32 vCPUs (AMD EPYC).", "Our DFT code, r²SCAN DFPT Γ-point phonons, permittivity and Born charges with their ground state (16 atoms, 64 k-points, further k-points of its own for the field's response): 2.1 min on 16 vCPUs (AMD EPYC).", "pydefect, finite-size charge corrections, 10 runs: 2 s each on 4 vCPUs, summing to 20 s.", "Its runs, timed or not, include those on the perfect crystal, and the semilocal search for the defect's structures."]}}